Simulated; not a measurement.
{"formula": "Ba2ZnSbTe5", "space_group": "Cmc2_1", "property": "Mössbauer parameters", "of": {"nucleus": "121Sb"}, "method": {"name": "r²SCAN+rVV10", "program": "dft", "known_error": "In our tests its isomer shifts missed 16 measured ones by 0.5 mm/s on average, and its quadrupole couplings missed 83 measured ones of various elements, three of them Sb's, by 10% in the median."}, "notes": ["The parameters are for atoms at rest. Velocities are for the γ ray of 37.13 keV. The coupling is eQVzz, for the ground level's tabulated quadrupole moment Q of −543 mb (Stone, IAEA, INDC(NDS)-0833, 2021).", "The isomer shift is against InSb, from the density at the nucleus by a straight line that is fitted to the measured shifts of 16 sites. In our tests that line put InSb itself at +0.47 mm/s, and not at zero. How well it ranks similar crystals hasn't been tested.", "Spin–orbit coupling is left out, which can move the gradients at and beside Sb and Te. In our tests it moved some heavy elements' by next to nothing, and Bi's in Bi₂Se₃ by over half."], "caution": "Some of these results are doubtful; see the notes after them.", "structure": {"cell": {"a": 4.58, "b": 21.945, "c": 12.544}, "sites": [["Ba", "4a", 0, 0.1138, 0], ["Ba", "4a", 0, 0.115, 0.4181], ["Zn", "4a", 0, 0.4543, 0.1393], ["Sb", "4a", 0, 0.232, 0.7081], ["Te", "4a", 0, 0.081, 0.7194], ["Te", "4a", 0, 0.2732, 0.0448], ["Te", "4a", 0, 0.2738, 0.3706], ["Te", "4a", 0, 0.3637, 0.7087], ["Te", "4a", 0, 0.4998, 0.9529]], "relaxed_in": "r²SCAN+rVV10", "starting_structure": "a calculated one from the Alexandria database"}, "values": {"sites": {"Sb": {"isomer_shift_mm_per_s": -4.8, "quadrupole_coupling_mm_per_s": 1.91, "Vzz_1e21_V_per_m2": -4.37, "asymmetry": 0.09, "Vzz_axis": "along c"}}}, "ground_state": {"method": "r²SCAN+rVV10", "program": "dft", "energy_above_hull_meV_per_atom": 66, "magnetic_order": "none"}, "notes_on_the_results": {"notes": ["At Sb, a coarser mesh of k-points changes the quadrupole coupling by 0.11 mm/s.", "By Löwdin's projections, Sb's valence shell holds 1.86 s and 2.80 p electrons, of which the p orbital along the axis of Vzz holds 0.96 electrons, and the two across it 0.92 each on average. These counts move charge from anions to cations, so they compare only between sites with like neighbours, and to about 0.03 electron. In our tests an imbalance of under 0.2 electron followed the gradient poorly. In a few test crystals an s electron was worth about −19 mm/s of shift, and a p electron +1."]}, "run_times": {"this_property": ["r²SCAN+rVV10 single point with electric field gradients, 2 runs (18 atoms): 44 s (192 k-points) and 98 s (375 k-points) on 16 vCPUs (AMD EPYC).", "r²SCAN+rVV10 single point (18 atoms, 192 k-points): 79 s on 16 vCPUs (AMD EPYC).", "Together these used 59 vCPU-minutes."]}}